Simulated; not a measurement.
{"formula": "Ca3Ir2Ge3", "space_group": "Cmcm", "property": "Mössbauer parameters", "of": {"nucleus": "193Ir"}, "method": {"name": "r²SCAN", "program": "dft", "known_error": "These runs use's own PAW data, which differ from the ground state's."}, "notes": ["Spin–orbit coupling is left out, which can move the gradients at and beside Ir. In our tests it moved some heavy elements' by next to nothing, and Bi's in Bi₂Se₃ by over half."], "values": {"sites": {"Ir": {"isomer_shift_mm_per_s": 0.67, "quadrupole_splitting_mm_per_s": 2.33, "Vzz_1e21_V_per_m2": 14.9, "asymmetry": 0.32, "Vzz_axis": "towards a neighbouring Ge"}}}, "structure": {"cell": {"a": 4.314, "b": 10.747, "c": 14.493}, "sites": [["Ca", "4c", 0, 0.1351, 0.25], ["Ca", "8f", 0, 0.4251, 0.1101], ["Ir", "8f", 0, 0.2888, 0.6013], ["Ge", "4c", 0, 0.8322, 0.25], ["Ge", "8f", 0, 0.1406, 0.0385]], "relaxed_in": "r²SCAN", "starting_structure": "a calculated one from the Alexandria database"}, "ground_state": {"method": "r²SCAN", "program": "dft", "energy_above_hull_meV_per_atom": 25, "magnetic_order": "none"}, "notes_on_the_results": {"notes": ["The parameters are for atoms at rest. Velocities are for the γ ray of 73 keV. The splitting has the sign of eQVzz, for the ground level's tabulated quadrupole moment Q of +751 mb (Stone, IAEA, INDC(NDS)-0833, 2021).", "By Löwdin's projections in the DFT code, Ir's d orbitals hold 8.15 electrons, and dxy + dx²−y² − (dxz + dyz)/2 − dz² is −0.08, with z along the axis of Vzz. These counts move charge from anions to cations, so they compare only between sites with like neighbours, and to about 0.03 electron. A positive imbalance makes Vzz more positive, but uneven p orbitals, which aren't counted, often outweigh it.", "The isomer shift is against Ir metal, from the density at the nucleus by a straight line that is fitted to the measured shifts of 7 sites. So few sites make the known error itself unsure, and five of them are complex ions, which we calculated in salts of our own choice."]}, "run_times": {"this_property": ["r²SCAN single point with electric field gradients (16 atoms, 648 k-points): 6.1 min on 4 vCPUs (Intel Xeon).", "r²SCAN single point with electric field gradients on a coarser k-mesh as a check (16 atoms, 288 k-points): 70 s on 4 vCPUs (Intel Xeon).", "r²SCAN single point (16 atoms, 288 k-points): 22 s on 16 vCPUs (AMD EPYC).", "Together these used 35 vCPU-minutes."]}}